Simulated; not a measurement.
{"formula": "V9O22", "space_group": "P1", "property": "orbital make-up of the electronic states", "method": {"name": "r²SCAN+U (U = 1 eV on V), with Löwdin's projections of the states", "program": "our DFT code", "known_error": "In our tests on eleven compounds of Cr to Ni, VASP's U, which acts on other orbitals than our DFT code's, gave the d states 1 to 9 points more of the valence edge, in one made the lowest empty state another band's, and moved the d states' centre up by up to 0.4 eV and the anion's p down by up to 0.6 in the five where those were compared, while another choice of orbitals often changes a share by 10 to 60% of itself."}, "notes": ["Our DFT code projects the states on free atoms' orbitals, made orthogonal by Löwdin's method, and our own script averages over energy, so counts and shares are approximate.", "A shell's centre is the mean energy of the middle 80% of its filled states, over all its element's atoms, and its marks are the means around their 10% and 90% points. Its count includes its share of the bonds, so a formally empty shell has one too.", "What a shell has below the lowest energy that is counted, as in the 2s bands of N, O and F, is left out, so its count can be short.", "Energies are from the valence-band top, and states are counted down to −12 eV. A shell may have gaps between its marks, so its centre is a mean and needn't be a level. Weight in a distant band can pull a mark far out, and the centre too.", "The U lowers the filled states of the shell that it acts on and raises the empty ones, so these figures depend on its size.", "The shares of the highest filled and the lowest empty state are means over any states that are degenerate with them. Those within 0.3 eV can differ, since a flatter band nearby can outweigh that state.", "The rest of the states lies in shells that aren't named, such as most elements' outer s, or in no orbital, as between the atoms. Most metals' empty p shells aren't projected on, so their neighbours' counts and shares take in part of that weight.", "The remaining notes are on the crystal's structure and ground state.", "r²SCAN+U can choose the wrong magnetic order, or give one to a crystal that really has none.", "A U can give moments to a compound with one d electron that really has none, as it does the metal SrVO₃, and VO₂, whose ions really pair."], "caution": "The crystal's structure or ground state is in some doubt; see the notes after the results.", "values": {"filled_shells": {"V 3d": {"electrons_per_atom": 2.9, "centre_eV": -4.57, "lower_mark_eV": -6.1, "upper_mark_eV": -2.4}, "O 2p": {"electrons_per_atom": 4.7, "centre_eV": -3.81, "lower_mark_eV": -5.9, "upper_mark_eV": -1.9}}, "shares_within_0.3_eV_of_the_valence_band_top_percent": {"V 3d": 75, "O 2p": 23, "the rest": 2}, "shares_within_0.3_eV_of_the_conduction_band_bottom_percent": {"V 3d": 83, "O 2p": 15, "the rest": 2}, "shares_of_the_highest_filled_state_percent": {"V 3d": 72, "O 2p": 26, "the rest": 1}, "shares_of_the_lowest_empty_state_percent": {"V 3d": 84, "O 2p": 14, "the rest": 2}, "other_spins_edge_below_the_valence_band_top_eV": 1.36, "other_spins_edge_above_the_conduction_band_bottom_eV": 0.03, "top_and_bottom_have_opposite_spins": false}, "structure": {"cell": {"a": 5.522, "b": 9.531, "c": 13.85, "alpha": 90.02, "beta": 90.3, "gamma": 90.37}, "sites": [["V", "1a", 0, 0, 0], ["V", "1a", 0.0123, 0.316, 0.8508], ["V", "1a", 0.0066, 0.327, 0.3467], ["V", "1a", 0.0239, 0.6643, 0.5022], ["V", "1a", 0.0553, 0.8525, 0.7197], ["V", "1a", 0.2575, 0.543, 0.7116], ["V", "1a", 0.4554, 0.3367, 0.1927], ["V", "1a", 0.4698, 0.8387, 0.3586], ["V", "1a", 0.4777, 0.4964, 0.9323], ["V", "1a", 0.4767, 0.8015, 0.0734], ["V", "1a", 0.5288, 0.8173, 0.5783], ["V", "1a", 0.5015, 0.1669, 0.4222], ["V", "1a", 0.5528, 0.8346, 0.8555], ["V", "1a", 0.7095, 0.1058, 0.7029], ["V", "1a", 0.7329, 0.0529, 0.2027], ["V", "1a", 0.7746, 0.6036, 0.2364], ["V", "1a", 0.9628, 0.3276, 0.5674], ["V", "1a", 0.9692, 0.3531, 0.0677], ["O", "1a", 0.0324, 0.9924, 0.7822], ["O", "1a", 0.0156, 0.4949, 0.4654], ["O", "1a", 0.0179, 0.481, 0.7925], ["O", "1a", 0.036, 0.6626, 0.6263], ["O", "1a", 0.2047, 0.4125, 0.9632], ["O", "1a", 0.2355, 0.2403, 0.8059], ["O", "1a", 0.2409, 0.4151, 0.6286], ["O", "1a", 0.2316, 0.2579, 0.1293], ["O", "1a", 0.2392, 0.2473, 0.4544], ["O", "1a", 0.2643, 0.7482, 0.7869], ["O", "1a", 0.2501, 0.9027, 0.3034], ["O", "1a", 0.2534, 0.4003, 0.2954], ["O", "1a", 0.2487, 0.7451, 0.1275], ["O", "1a", 0.2764, 0.9004, 0.6281], ["O", "1a", 0.2606, 0.9199, 0.9689], ["O", "1a", 0.2998, 0.7522, 0.469], ["O", "1a", 0.4846, 0.4994, 0.8117], ["O", "1a", 0.4845, 0.6792, 0.9602], ["O", "1a", 0.4884, 0.4863, 0.1388], ["O", "1a", 0.5155, 0.6701, 0.6364], ["O", "1a", 0.4904, 0.1546, 0.6388], ["O", "1a", 0.5154, 0.9938, 0.4584], ["O", "1a", 0.5371, 0.986, 0.7977], ["O", "1a", 0.5111, 0.1679, 0.2989], ["O", "1a", 0.5148, 0.9865, 0.1319], ["O", "1a", 0.5261, 0.6771, 0.3008], ["O", "1a", 0.7222, 0.2418, 0.1429], ["O", "1a", 0.7191, 0.7309, 0.1325], ["O", "1a", 0.7277, 0.9313, 0.294], ["O", "1a", 0.7436, 0.9044, 0.9619], ["O", "1a", 0.7282, 0.4048, 0.9648], ["O", "1a", 0.7555, 0.2349, 0.7917], ["O", "1a", 0.7741, 0.7594, 0.7971], ["O", "1a", 0.7665, 0.9125, 0.6418], ["O", "1a", 0.7665, 0.757, 0.477], ["O", "1a", 0.7585, 0.4242, 0.2912], ["O", "1a", 0.759, 0.4101, 0.6206], ["O", "1a", 0.767, 0.2615, 0.4569], ["O", "1a", 0.9592, 0.4963, 0.1311], ["O", "1a", 0.9629, 0.1676, 0.6246], ["O", "1a", 0.9805, 0.1779, 0.2916], ["O", "1a", 0.9798, 0.0035, 0.1252], ["O", "1a", 0.9799, 0.1721, 0.9658], ["O", "1a", 0.9955, 0.6653, 0.295]], "relaxed_in": "r²SCAN+U (U = 1 eV on V)", "starting_structure": "a calculated one from the Materials Project"}, "ground_state": {"method": "r²SCAN+U", "program": "our DFT code", "energy_above_hull_meV_per_atom": 87, "magnetic_order": "ferromagnetic", "kind_of_order_is_decided_in_this_method": false}, "notes_on_the_results": {"notes": ["The remaining notes are on the crystal's structure and ground state.", "The magnetic order is undecided, since the lowest states are too close to rank with confidence.", "The electrons with a U may settle in several states, and this is the lowest that a search found in this cell."]}, "run_times": {"this_property": ["Our DFT code, r²SCAN+U single point with density of states (62 atoms, 54 k-points, 240-point k-mesh for the density of states, spin-polarised): 35 min on 16 vCPUs (Intel Xeon)."]}}